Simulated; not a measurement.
{"series": "As on Al's site in different crystals, at a charge of +2, as a scatterer of heat", "what_changes": "the host, in order of its own conductivity", "about": "These values are gathered from the members' own records, and the series may have further members that aren't given here. A pair of members is compared in the methods that have both. The methods disagree on it if two put it in opposite orders, each by more than any stated margin, and it's otherwise too close to tell if one is within that margin. Signs are counted likewise. A percentage is null where the mean size is within the margin. Agreement between methods doesn't show that they're right.", "quantities": [{"quantity": "the thermal resistivity that 1e20 defects per cm³ add at 300 K, in m K/kW", "methods_and_checks": ["Each value is from VASP's force constants in that method, our T-matrix for one defect, and phono3py's Boltzmann equation, with our own sum over the three lowest branches. HSE06 and PBEsol take part of their force constants from r²SCAN, so the three aren't independent. Scattering by free carriers is left out, and for dopants that give them the measured added resistivity is typically four times r²SCAN's. For other impurities r²SCAN's is typically off by a factor of 1.6, either way. Both missed our pass mark of 1.5. Defects nearly always lower the conductivity, so the tally of signs says little here."], "members": [{"member": "Al2O3", "r²SCAN": 5.33, "HSE06": 5.32, "PBEsol": 5.49}, {"member": "AlP", "r²SCAN": 7.32, "HSE06": 6.79, "PBEsol": 7.4}, {"member": "AlN", "r²SCAN": 2.77, "HSE06": 2.74, "PBEsol": 3.04}], "agreement": {"all methods": {"on_each_member's_sign": {"agree": 3, "disagree": 0}, "on_each_pair's_order": {"agree": 3, "disagree": 0}}, "HSE06 against r²SCAN": {"on_each_member's_sign": {"agree": 3, "disagree": 0}, "on_each_pair's_order": {"agree": 3, "disagree": 0}, "mean_difference": -0.19, "mean_absolute_difference_as_percent_of_the_mean_size": 3.7, "mean_absolute_difference_in_changes_between_members_as_percent_of_their_mean_size": 11.4}, "PBEsol against r²SCAN": {"on_each_member's_sign": {"agree": 3, "disagree": 0}, "on_each_pair's_order": {"agree": 3, "disagree": 0}, "mean_difference": 0.17, "mean_absolute_difference_as_percent_of_the_mean_size": 3.3, "mean_absolute_difference_in_changes_between_members_as_percent_of_their_mean_size": 4.2}}}, {"quantity": "the fall in the conductivity, as a mean over directions, at 300 K with 1e20 defects per cm³, in per cent", "methods_and_checks": ["Each value is from VASP's force constants in that method, our T-matrix for one defect, and phono3py's Boltzmann equation, with our own sum over the three lowest branches. HSE06 and PBEsol take part of their force constants from r²SCAN, so the three aren't independent. Scattering by free carriers is left out, and for dopants that give them the measured added resistivity is typically four times r²SCAN's. For other impurities r²SCAN's is typically off by a factor of 1.6, either way. Both missed our pass mark of 1.5. Defects nearly always lower the conductivity, so the tally of signs says little here."], "members": [{"member": "Al2O3", "r²SCAN": 17.1, "HSE06": 16.3, "PBEsol": 16.5}, {"member": "AlP", "r²SCAN": 44.0, "HSE06": 42.1, "PBEsol": 38.4}, {"member": "AlN", "r²SCAN": 48.4, "HSE06": 47.8, "PBEsol": 48.3}], "agreement": {"margin": 1.0, "all methods": {"on_each_member's_sign": {"agree": 3, "disagree": 0}, "on_each_pair's_order": {"agree": 3, "disagree": 0}}, "HSE06 against r²SCAN": {"on_each_member's_sign": {"agree": 3, "disagree": 0}, "on_each_pair's_order": {"agree": 3, "disagree": 0}, "mean_difference": -1.1, "mean_absolute_difference_as_percent_of_the_mean_size": 3.0, "mean_absolute_difference_in_changes_between_members_as_percent_of_their_mean_size": 4.2}, "PBEsol against r²SCAN": {"on_each_member's_sign": {"agree": 3, "disagree": 0}, "on_each_pair's_order": {"agree": 3, "disagree": 0}, "mean_difference": -2.1, "mean_absolute_difference_as_percent_of_the_mean_size": 5.8, "mean_absolute_difference_in_changes_between_members_as_percent_of_their_mean_size": 17.6}}}, {"quantity": "the guest's mean stiffness against being moved alone, as a change in per cent from that of the atom that it replaces", "methods_and_checks": ["Each value is from VASP's force constants in that method, our T-matrix for one defect, and phono3py's Boltzmann equation, with our own sum over the three lowest branches. HSE06 and PBEsol take part of their force constants from r²SCAN, so the three aren't independent. Scattering by free carriers is left out, and for dopants that give them the measured added resistivity is typically four times r²SCAN's. For other impurities r²SCAN's is typically off by a factor of 1.6, either way. Both missed our pass mark of 1.5."], "members": [{"member": "Al2O3", "r²SCAN": 78.0, "HSE06": 88.0, "PBEsol": 76.0}, {"member": "AlP", "r²SCAN": 14.0, "HSE06": 24.0, "PBEsol": 15.0}, {"member": "AlN", "r²SCAN": 60.0, "HSE06": 68.0, "PBEsol": 59.0}], "agreement": {"margin": 2.0, "all methods": {"on_each_member's_sign": {"agree": 3, "disagree": 0}, "on_each_pair's_order": {"agree": 3, "disagree": 0}}, "HSE06 against r²SCAN": {"on_each_member's_sign": {"agree": 3, "disagree": 0}, "on_each_pair's_order": {"agree": 3, "disagree": 0}, "mean_difference": 9.33, "mean_absolute_difference_as_percent_of_the_mean_size": 18.4, "mean_absolute_difference_in_changes_between_members_as_percent_of_their_mean_size": 3.1}, "PBEsol against r²SCAN": {"on_each_member's_sign": {"agree": 3, "disagree": 0}, "on_each_pair's_order": {"agree": 3, "disagree": 0}, "mean_difference": -0.667, "mean_absolute_difference_as_percent_of_the_mean_size": 2.6, "mean_absolute_difference_in_changes_between_members_as_percent_of_their_mean_size": 4.7}}}]}